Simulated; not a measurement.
{"formula": "Tl2Sn3Te4", "space_group": "C2/m", "property": "Mössbauer parameters", "of": {"nucleus": "119Sn"}, "method": {"name": "r²SCAN+rVV10", "program": "dft", "known_error": "In our tests its isomer shifts missed 27 measured ones by 0.12 mm/s on average, and its splittings were typically a quarter off, and too large for tin(II)."}, "notes": ["The parameters are for atoms at rest. Velocities are for the γ ray of 23.87 keV. The splitting has the sign of eQVzz, for the excited level's tabulated quadrupole moment Q of −132 mb (Stone, IAEA, INDC(NDS)-0833, 2021). A site's number counts its element's sites in the structure's order.", "The isomer shift is against CaSnO₃ or SnO₂, from the density at the nucleus by a straight line that is fitted to the measured shifts of 27 sites. How well it ranks similar crystals hasn't been tested.", "Spin–orbit coupling is left out, which can move the gradients at and beside Tl, Sn and Te. In our tests it moved some heavy elements' by next to nothing, and Bi's in Bi₂Se₃ by over half."], "caution": "The crystal's structure or ground state is in some doubt; see the notes after the results.", "values": {"sites": {"Sn1": {"isomer_shift_mm_per_s": 3.53, "quadrupole_splitting_mm_per_s": 0.26, "Vzz_1e21_V_per_m2": -3.12, "asymmetry": 0.09, "Vzz_axis": "towards a neighbouring Te"}, "Sn2": {"isomer_shift_mm_per_s": 3.3, "quadrupole_splitting_mm_per_s": 0.71, "Vzz_1e21_V_per_m2": -8.62, "asymmetry": 0.01, "Vzz_axis": "towards a neighbouring Te"}}, "mean_isomer_shift_mm_per_s": 3.38}, "structure": {"cell": {"a": 14.443, "b": 4.523, "c": 10.586, "beta": 117.08}, "sites": [["Tl", "4i", 0.4158, 0, 0.5799], ["Sn", "2a", 0, 0, 0], ["Sn", "4i", 0.2121, 0, 0.7939], ["Te", "4i", 0.1834, 0, 0.3027], ["Te", "4i", 0.3842, 0, 0.0806]], "relaxed_in": "r²SCAN+rVV10", "starting_structure": "a calculated one from the Alexandria database"}, "ground_state": {"method": "r²SCAN+rVV10", "program": "dft", "energy_above_hull_meV_per_atom": 42, "magnetic_order": "none"}, "notes_on_the_results": {"notes": ["By Löwdin's projections, Sn1's valence shell holds 1.88 s and 1.95 p electrons, of which the p orbital along the axis of Vzz holds 0.66 electrons, and the two across it 0.64 each on average; Sn2's valence shell holds 1.83 s and 1.98 p electrons, of which the p orbital along the axis of Vzz holds 0.70 electrons, and the two across it 0.64 each on average. These counts move charge from anions to cations, so they compare only between sites with like neighbours, and to about 0.03 electron. In our tests an imbalance of under 0.2 electron followed the gradient poorly. In a few test crystals an s electron was worth about +3.6 mm/s of shift, and a p electron −0.4.", "The remaining notes are on the crystal's structure and ground state.", "The ground state's bands, in r²SCAN+rVV10, touch or overlap only slightly, and that functional can close a real gap."]}, "run_times": {"this_property": ["r²SCAN+rVV10 single point with electric field gradients, 2 runs (9 atoms): 36 s (735 k-points) and 71 s (1,458 k-points) on 16 vCPUs (Intel Xeon).", "r²SCAN+rVV10 single point (9 atoms, 288 k-points): 31 s on 16 vCPUs (Intel Xeon).", "Together these used 37 vCPU-minutes."]}}